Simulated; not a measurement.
{"formula": "Au5Ga2Ge2", "space_group": "C2/m", "property": "Bader charges", "method": {"name": "r²SCAN, with Bader's analysis of the density", "program": "our DFT code", "known_error": "In our tests on over 100 crystals, our DFT code's and VASP's mean charges of an element differed by 0.01 e in the median, and by about 0.3 e at most, in perchlorates, where our DFT code's match a calculation with all the electrons."}, "notes": ["Sites are numbered by element in the order of the structure's list, and are given only where an element's atoms differ by 0.05 e or more.", "A Bader charge is not an oxidation state: in a salt it's usually smaller, and in an alloy it also counts how the atoms share the space.", "Our own script averages the atoms' charges, and gives any maximum of the density on a bond between two like atoms of a non-metal or metalloid to those atoms.", "Electrons between the atoms, as in an electride, count as an atom's unless the density has a maximum there.", "The values leave out spin–orbit coupling."], "structure": {"cell": {"a": 12.935, "b": 3.815, "c": 8.598, "beta": 123.36}, "sites": [["Au", "2a", 0, 0, 0], ["Au", "4i", 0.1017, 0, 0.7822], ["Au", "4i", 0.3905, 0, 0.691], ["Ga", "4i", 0.3383, 0, 0.9619], ["Ge", "4i", 0.1477, 0, 0.5311]], "relaxed_in": "r²SCAN", "starting_structure": "a calculated one from the Alexandria database"}, "values": {"mean_charges_e": {"Au": -0.51, "Ga": 0.72, "Ge": 0.56}, "charges_of_unlike_sites_e": {"Au1": -0.43, "Au2": -0.58, "Au3": -0.49}, "mean_basin_volumes_Å3": {"Au": 22.6, "Ga": 14.3, "Ge": 17.7}}, "ground_state": {"method": "r²SCAN", "program": "our DFT code", "energy_above_hull_meV_per_atom": 85, "magnetic_order": "none"}, "run_times": {"this_property": ["Our DFT code, r²SCAN single point with Bader charges (9 atoms, 540 k-points): 22 s on 16 vCPUs (Intel Xeon)."]}}